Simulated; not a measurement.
{"material": "amorphous Zn₇₀Zr₃₀ oxide", "family": "amorphous oxide semiconductors", "design": {"base": "Zn", "second": "Zr", "second_percent": 30, "third": null, "third_percent": 0, "fourth": null, "fourth_percent": 0}, "nominal_atomic_percent": {"O": 56.52, "Zn": 30.43, "Zr": 13.04}, "method": "One cell of this glass, which learned potentials quenched from the melt and DFT then relaxed. One cell's values scatter about the glass's. Springs kept the hot anions from pairing. So fast a quench leaves more disorder than a real glass has, and the composition may really crystallise or unmix. VASP then calculated the cells in r²SCAN+rVV10 at one k-point, without spin. A cell counts as relaxed if no force is over 0.15 eV/Å. A learned potential proposes how the ions follow a strain or a field, and directions in which it slides are pinned. That can leave one cell's modulus a fifth too high. The moduli are Voigt's averages, an upper bound. Neighbours are counted within 1.32 times the cation's usual distance to its three nearest anions, and their means are over the cations. The mean bond length averages each kind of bond's median. The formation energy is from the elements' crystals and molecules, whose runs had their own cutoff and k-meshes, with no correction. The electrons' responses are plain r²SCAN's. The spectrum is of independent electrons on a finer mesh, with the empty bands raised by HSE06's shift. Tauc's line is fitted where α is 30,000 to 200,000 per cm, and no gap is given where it ends well below the cells' lowest transitions. The index is at 633 nm, from ε∞ in a finite field, with that spectrum's dispersion.", "check_against_measurements": {"summary": "Against measurements on dense films and bulk glasses of oxides and oxynitrides, this method's mean error, and its root-mean-square error in a change, were: density 1% low and 5% (45 cases); Young's modulus 18% low and 21% (29 cases); index 1% high and 3% (34 cases); dielectric constant κ 3% low and 37% (76 cases); Tauc gap 13% low and 23% (31 cases, and 1 with no value). Over amorphous materials of all sorts, they were 1% high and 2% for 50 bond lengths, and 1% high and 13% for 53 coordination numbers. No formation energy or thermal conductivity was compared.", "properties": {"density": {"bar": "met", "least_change_taken_as_resolved": "12%"}, "Young's modulus": {"bar": "missed, with an error in a change of 21% (23% among films), against a bar of 11% and 64% for predicting no change", "least_change_taken_as_resolved": "26%"}, "refractive index": {"bar": "missed, with an error in a change of 4.1% among films, against a bar of 3.5% and 19% for predicting no change", "least_change_taken_as_resolved": "7%"}, "dielectric constant κ": {"bar": "missed, with an error in a change of 37% (45% among films), against a bar of 15% and 90% for predicting no change", "least_change_taken_as_resolved": "57%"}, "mean bond length": {"bar": "missed, with an error in a change of 2.7% among films, against a bar of 2% and 22% for predicting no change", "least_change_taken_as_resolved": "4%"}, "mean coordination number": {"bar": "missed, with an error in a change of 13% (15% among films), against a bar of 10% and 69% for predicting no change", "least_change_taken_as_resolved": "17%"}}}, "known_limit": "In the comparison with measurements, five of nine films with much La or Zr had a calculated κ of 1.6 to 1.8 times the measured one, though two of LaLuO₃ had a third too little. So a rise in κ that comes from adding either may not be real.", "atoms_in_the_cell": {"O": 57, "Zn": 31, "Zr": 13}, "density_g_per_cm3": 5.514, "youngs_modulus_gpa": 107.049, "mean_coordination": 4.795, "mean_bond_length_angstrom": 2.039, "formation_energy_ev_per_atom": -2.334, "bulk_modulus_gpa": 116.939, "shear_modulus_gpa": 39.723, "failures": [], "structure_from_the_learned_potential": {"cubic_cell_side_angstrom": 10.752, "positions_angstrom": {"O": [[10.734, 5.921, 9.936], [1.673, 8.15, 10.536], [6.825, 2.058, 4.598], [1.627, 6.927, 7.111], [1.005, 1.413, 1.65], [4.559, 8.337, 9.319], [0.593, 4.48, 3.765], [3.207, 6.276, 4.313], [5.318, 3.054, 10.154], [5.613, 8.804, 4.334], [1.428, 0.158, 9.727], [2.848, 10.023, 4.089], [8.184, 3.868, 5.739], [10.349, 2.098, 5.487], [4.026, 8.036, 1.926], [9.058, 2.552, 10.4], [7.239, 7.73, 10.737], [7.786, 9.986, 8.307], [6.501, 2.914, 1.88], [7.572, 7.721, 6.163], [4.505, 4.063, 7.494], [4.798, 1.055, 2.875], [10.74, 3.972, 1.151], [4.505, 7.035, 6.777], [10.564, 9.11, 8.537], [1.862, 3.673, 9.486], [3.307, 2.626, 1.052], [5.402, 10.157, 7.121], [9.053, 1.956, 2.762], [10.607, 9.873, 6.131], [6.875, 5.534, 8.568], [7.208, 2.067, 7.908], [9.881, 1.187, 8.131], [8.066, 5.135, 0.506], [2.414, 5.245, 1.59], [4.678, 4.112, 4.051], [0.861, 7.68, 4.26], [2.078, 1.612, 7.145], [8.01, 10.454, 5.497], [6.46, 0.395, 10.346], [9.534, 4.298, 8.094], [4.665, 1.569, 5.885], [2.445, 9.585, 7.049], [2.255, 4.374, 6.105], [8.525, 4.631, 3.15], [9.087, 7.115, 8.113], [9.896, 5.994, 5.755], [10.493, 10.262, 3.22], [9.281, 10.377, 0.172], [3.91, 10.561, 0.829], [2.189, 2.205, 3.866], [10.254, 7.126, 1.626], [6.136, 5.931, 2.759], [8.252, 7.896, 3.219], [4.719, 5.631, 0.298], [6.365, 5.521, 5.49], [6.753, 10.275, 2.227]], "Zn": [[10.154, 5.503, 2.534], [1.604, 8.998, 5.368], [6.267, 4.459, 0.557], [8.677, 3.413, 1.41], [9.225, 2.727, 7.016], [3.179, 7.928, 7.856], [7.234, 1.284, 2.892], [3.495, 4.191, 10.503], [9.8, 0.373, 4.823], [5.686, 8.42, 6.302], [7.789, 6.737, 1.678], [7.486, 9.518, 3.893], [9.958, 0.672, 1.662], [2.35, 0.99, 0.332], [4.129, 2.268, 4.183], [1.128, 6.565, 0.705], [2.783, 3.322, 7.82], [10.215, 8.335, 3.122], [3.578, 0.241, 6.563], [3.438, 8.763, 0.119], [7.521, 9.484, 0.638], [6.109, 3.704, 8.475], [8.491, 6.356, 9.796], [1.439, 2.681, 5.573], [9.624, 3.374, 4.238], [6.827, 7.071, 4.296], [0.343, 7.149, 8.484], [1.536, 0.392, 3.271], [0.22, 9.404, 10.438], [5.705, 6.765, 9.708], [5.856, 9.761, 9.005]], "Zr": [[6.542, 0.99, 6.32], [8.195, 5.673, 6.813], [8.341, 0.969, 9.456], [1.058, 6.005, 5.335], [4.479, 9.787, 2.946], [4.246, 5.269, 5.871], [1.614, 3.389, 2.218], [5.173, 1.579, 0.859], [0.847, 0.091, 7.844], [8.972, 8.949, 7.122], [6.786, 4.056, 4.064], [10.608, 3.958, 9.762], [4.089, 6.122, 2.503]]}}, "structure_relaxed_by_dft": {"cubic_cell_side_angstrom": 10.75, "positions_angstrom": {"O": [[10.71, 5.91, 9.951], [1.686, 8.127, 10.497], [6.816, 2.065, 4.611], [1.634, 6.907, 7.121], [0.995, 1.426, 1.625], [4.565, 8.322, 9.32], [0.577, 4.487, 3.776], [3.22, 6.277, 4.321], [5.298, 3.034, 10.132], [5.613, 8.819, 4.339], [1.423, 0.141, 9.715], [2.859, 10.049, 4.086], [8.204, 3.871, 5.729], [10.358, 2.093, 5.484], [4.025, 8.046, 1.92], [9.068, 2.544, 10.391], [7.236, 7.717, 10.739], [7.778, 9.987, 8.289], [6.509, 2.914, 1.876], [7.543, 7.717, 6.178], [4.504, 4.062, 7.491], [4.819, 1.065, 2.866], [10.724, 3.972, 1.167], [4.509, 7.019, 6.799], [10.554, 9.099, 8.532], [1.861, 3.657, 9.506], [3.311, 2.642, 1.07], [5.39, 10.171, 7.13], [9.045, 1.951, 2.772], [10.606, 9.845, 6.109], [6.875, 5.526, 8.573], [7.228, 2.081, 7.903], [9.866, 1.153, 8.1], [8.06, 5.131, 0.512], [2.418, 5.239, 1.587], [4.682, 4.119, 4.034], [0.89, 7.675, 4.247], [2.068, 1.612, 7.151], [8.003, 10.455, 5.49], [6.471, 0.388, 10.343], [9.53, 4.296, 8.097], [4.675, 1.588, 5.897], [2.444, 9.572, 7.041], [2.246, 4.382, 6.103], [8.521, 4.644, 3.15], [9.081, 7.11, 8.12], [9.873, 6.053, 5.77], [10.499, 10.259, 3.209], [9.273, 10.366, 0.171], [3.906, 10.577, 0.816], [2.189, 2.215, 3.858], [10.282, 7.137, 1.611], [6.135, 5.955, 2.784], [8.253, 7.892, 3.22], [4.731, 5.624, 0.314], [6.363, 5.506, 5.502], [6.742, 10.278, 2.22]], "Zn": [[10.138, 5.515, 2.522], [1.624, 9.014, 5.339], [6.273, 4.43, 0.511], [8.674, 3.407, 1.407], [9.229, 2.718, 7.01], [3.17, 7.917, 7.874], [7.225, 1.283, 2.909], [3.484, 4.21, 10.523], [9.797, 0.375, 4.816], [5.658, 8.43, 6.315], [7.731, 6.723, 1.696], [7.493, 9.525, 3.882], [9.948, 0.672, 1.657], [2.343, 1.052, 0.281], [4.13, 2.268, 4.183], [1.154, 6.555, 0.697], [2.781, 3.323, 7.828], [10.22, 8.325, 3.126], [3.577, 0.258, 6.586], [3.437, 8.781, 0.115], [7.515, 9.474, 0.643], [6.115, 3.687, 8.47], [8.533, 6.373, 9.829], [1.444, 2.684, 5.573], [9.62, 3.368, 4.237], [6.836, 7.078, 4.332], [0.344, 7.132, 8.486], [1.544, 0.398, 3.236], [0.221, 9.387, 10.438], [5.71, 6.752, 9.694], [5.851, 9.759, 9.006]], "Zr": [[6.546, 0.99, 6.333], [8.175, 5.664, 6.835], [8.351, 0.95, 9.454], [1.037, 6.006, 5.34], [4.487, 9.788, 2.94], [4.249, 5.268, 5.873], [1.605, 3.388, 2.226], [5.166, 1.579, 0.858], [0.848, 0.068, 7.825], [8.968, 8.933, 7.112], [6.791, 4.055, 4.059], [10.6, 3.948, 9.759], [4.093, 6.128, 2.509]]}}, "run_times": ["melt and quench on the learned potential PET-MAD-S 1.6 (with VASP's single points, to correct its pressure), 6 runs (99 to 101 atoms): 1,780 to 3,597 s each on 16 vCPUs (AMD EPYC, Intel Xeon).", "r²SCAN+rVV10 relaxation in VASP, 6 runs (99 to 101 atoms): 1,080 to 3,049 s each on 16 vCPUs (AMD EPYC, Intel Xeon).", "r²SCAN response to a field in VASP, 4 runs (99 to 101 atoms): 1,087 to 3,008 s each on 16 vCPUs (AMD EPYC, Intel Xeon).", "r²SCAN+rVV10 force constants in VASP, 4 runs (99 to 101 atoms): 1,390 to 1,677 s each on 16 vCPUs (AMD EPYC, Intel Xeon).", "r²SCAN+rVV10 elastic constants in VASP, 6 runs (99 to 101 atoms): 1,787 to 3,773 s each on 16 vCPUs (AMD EPYC, Intel Xeon).", "HSE06 levels in VASP, 4 runs (99 to 101 atoms): 231 to 351 s each on 16 vCPUs (AMD EPYC, Intel Xeon).", "r²SCAN optical spectrum in VASP, 4 runs (99 to 101 atoms): 1,417 to 3,060 s each on 16 vCPUs (AMD EPYC, Intel Xeon)."]}